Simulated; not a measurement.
{"formula": "Ta12MoO33", "space_group": "C2", "property": "band gap", "method": {"name": "HSE06, without phonons or spin–orbit coupling, but for the values that name the coupling", "program": "dft", "known_error": "In our tests on 25 oxides of early transition metals to which it gave 2 to 4 eV, HSE06 missed the measured gap, mostly an edge of absorption, by 0.4 eV on average, and was usually too wide."}, "notes": ["The change that spin–orbit coupling makes to the gap is from HSE06 made self-consistent with it.", "Coordinates of k are in the reciprocal axes of the conventional cell."], "values": {"band_gap_eV": 3.73, "gap_type": "indirect", "valence_top_at": "zone-boundary point k = (0.5, 0.5, −0.5)", "conduction_bottom_at": "Γ", "least_direct_gap_eV": 4.11, "least_direct_gap_at": "Γ", "band_gap_with_spin_orbit_eV": 3.72, "least_direct_gap_with_spin_orbit_eV": 4.1}, "structure": {"cell": {"a": 22.381, "b": 3.821, "c": 17.799, "beta": 123.43}, "sites": [["Ta", "4c", 0.035, 0.0015, 0.2862], ["Ta", "4c", 0.0831, 0, 0.6192], ["Ta", "4c", 0.1305, 0.504, 0.2322], ["Ta", "4c", 0.1337, 0.9953, 0.955], ["Ta", "4c", 0.2016, 0.0007, 0.5263], ["Ta", "4c", 0.2474, 0.4982, 0.1372], ["Mo", "2a", 0, 0.2481, 0], ["O", "2b", 0, -0.0002, 0.5], ["O", "4c", 0.0241, 0.0008, 0.6738], ["O", "4c", 0.0337, 0.5005, 0.0982], ["O", "4c", 0.049, -0.0001, 0.8442], ["O", "4c", 0.0504, 0.5015, 0.2696], ["O", "4c", 0.0719, 0.999, 0.0135], ["O", "4c", 0.0898, 0.5, 0.6311], ["O", "4c", 0.1058, 0.002, 0.2307], ["O", "4c", 0.1225, 0.0011, 0.4029], ["O", "4c", 0.1472, 0.0004, 0.5739], ["O", "4c", 0.1492, 0.4976, 0.9905], ["O", "4c", 0.1751, -0.0009, 0.7498], ["O", "4c", 0.1786, 0.4992, 0.1748], ["O", "4c", 0.1969, -0.0015, 0.9183], ["O", "4c", 0.2074, 0.501, 0.3491], ["O", "4c", 0.2218, 0.5008, 0.5189], ["O", "4c", 0.2233, -0.0019, 0.1013]], "relaxed_in": "r²SCAN", "starting_structure": "a calculated one from the Materials Project"}, "ground_state": {"method": "r²SCAN", "program": "dft", "energy_above_hull_meV_per_atom": 0, "band_gap_eV": 2.79, "band_gap_with_spin_orbit_eV": 2.77, "magnetic_order": "none"}, "run_times": {"this_property": ["HSE06 single point with band energies (46 atoms, 24 k-points, bands at 4 k-points): 2.1 min on 32 vCPUs (AMD EPYC).", "HSE06 single point with band energies (46 atoms, 12 k-points, bands at 1 k-point): 93 s on 16 vCPUs (AMD EPYC).", "HSE06+SOC single point with band energies (46 atoms, 12 k-points, bands at 1 k-point): 55 min on 8 vCPUs (Intel Xeon).", "Together these used 8.9 vCPU-hours."]}}